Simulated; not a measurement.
{"formula": "La4Pd12Zn", "space_group": "Im-3m", "property": "electric field gradients and quadrupole couplings", "method": {"name": "r²SCAN", "program": "our DFT code", "known_error": "In our tests on 74 crystals, 83 quadrupole couplings of various elements lay typically 10% from the measured ones, and within 25% four times in five, though small ones can be far off."}, "notes": ["The gradients are for atoms at rest. Vzz is the tensor's principal value of largest size. A coupling is the size of eQVzz/h, for the isotope's tabulated quadrupole moment Q (Stone, IAEA, INDC(NDS)-0833, 2021). A site's number counts its element's sites in the structure's order."], "caution": "Some of these results are doubtful; see the notes after them.", "values": {"sites": {"La": {"Vzz_1e21_V_per_m2": -2.07, "asymmetry": 0.0, "Vzz_axis": "along ⟨111⟩", "isotope": "139La", "quadrupole_coupling_size_MHz": 10.3, "highest_NQR_line_MHz": 2.21}, "Pd1": {"Vzz_1e21_V_per_m2": -11.2, "asymmetry": 0.0, "isotope": "105Pd", "quadrupole_coupling_size_MHz": 179, "highest_NQR_line_MHz": 53.6}, "Pd2": {"Vzz_1e21_V_per_m2": -7.72, "asymmetry": 0.0, "isotope": "105Pd", "quadrupole_coupling_size_MHz": 123, "highest_NQR_line_MHz": 37.0}, "Zn": {"Vzz_1e21_V_per_m2": 0.0}}}, "structure": {"cell": {"a": 8.586}, "sites": [["La", "8c", 0.25, 0.25, 0.25], ["Pd", "12d", 0.25, 0, 0.5], ["Pd", "12e", 0.289, 0, 0], ["Zn", "2a", 0, 0, 0]], "relaxed_in": "r²SCAN", "starting_structure": "a guess, made by putting other elements into another crystal's structure, and relaxing or resizing it with learned potentials"}, "ground_state": {"method": "r²SCAN", "program": "our DFT code", "energy_above_hull_meV_per_atom": 0, "magnetic_order": "none"}, "notes_on_the_results": {"notes": ["Among the atoms of La, Vzz lies along 4 different directions.", "The gradient at Pd1 and Pd2 is what is left of large parts that cancel. In our repeats of gradients over 0.3 × 10²¹ V/m² that passed our other checks, our DFT code's and VASP's sizes differed by over a quarter at 3 of 36 sites of Pd and 12 of 55 of Pt.", "At Pd1 and Pd2, a coarser mesh of k-points may change the gradient by up to a quarter, or by 0.04 × 10²¹ V/m² where it is small."]}, "run_times": {"this_property": ["Our DFT code, r²SCAN single point with electric field gradients (17 atoms, 9×9×9 k-mesh): 11 s on 16 vCPUs (AMD EPYC).", "Our DFT code, r²SCAN single point with electric field gradients (17 atoms, 7×7×7 k-mesh): 27 s on 4 vCPUs (Intel Xeon).", "Together these used 4.7 vCPU-minutes."]}}